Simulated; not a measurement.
{"formula": "K2Se5", "space_group": "P2_12_12_1", "property": "relaxed structure and formation energy", "method": {"name": "r²SCAN+rVV10", "program": "dft", "known_error": "On compounds with a large volume per atom in our tests, it missed measured formation enthalpies by 0.06 eV per atom and volumes by 1.7% on average. Its competing phases and elements may have used any of our builds. Put on one zero, their energies agreed within 0.13 meV per atom in nine of ten, but about one magnetic run in fifty ended in another state."}, "notes": ["A learned potential took the relaxation's first steps, and DFT finished it. No distortion of lower symmetry was looked for, except any that an order of spins or orbitals brings, so the crystal may be unstable against one.", "The hull is built from a list of measured and predicted phases of these elements, in the same method. Most of those were relaxed by a learned potential and then loosely by DFT, which in a few left the potential's cell as it was.", "A label such as K1 counts that element's sites, in the structure's order.", "The formation energy is relative to bcc K and trigonal Se."], "caution": "Some of these results are doubtful; see the notes after them.", "structure": {"cell": {"a": 6.629, "b": 6.959, "c": 17.602}, "sites": [["K", "4a", 0.0936, 0.2427, 0.16], ["K", "4a", 0.1161, 0.414, 0.5071], ["Se", "4a", 0.0341, 0.6218, 0.7929], ["Se", "4a", 0.0815, 0.7452, 0.1651], ["Se", "4a", 0.0818, 0.3541, 0.875], ["Se", "4a", 0.098, 0.923, 0.5136], ["Se", "4a", 0.2442, 0.8631, 0.8479]], "relaxed_in": "r²SCAN+rVV10", "before_relaxation": {"source": "a calculated one from the Materials Project", "space_group": "P2_12_12_1", "cell": {"a": 6.757, "b": 7.016, "c": 17.987}, "sites": [["K", "4a", 0.0857, 0.2388, 0.1625], ["K", "4a", 0.127, 0.414, 0.5062], ["Se", "4a", 0.0337, 0.6273, 0.7948], ["Se", "4a", 0.0697, 0.7412, 0.1621], ["Se", "4a", 0.0723, 0.3584, 0.8737], ["Se", "4a", 0.1031, 0.9205, 0.5167], ["Se", "4a", 0.2394, 0.8649, 0.8495]]}}, "values": {"formation_energy_eV_per_atom": -0.689, "energy_above_hull_meV_per_atom": 8, "cohesive_energy_eV_per_atom": 2.88, "band_gap_eV": 1.04, "gap_is_direct": false, "least_direct_gap_eV": 1.08, "density_g_per_cm3": 3.87, "volume_Å3_per_atom": 29.0, "magnetic_order": "none", "dimensions_of_bonding": 3, "is_polar": false, "nearest_neighbours_Å": {"Se–Se": 2.34, "K–Se": 3.29}, "neighbours": {"K1": "10 Se at 3.29 to 3.59 Å [1 more Se at 3.96 Å]", "K2": "10 Se at 3.41 to 3.93 Å [1 more Se at 4.19 Å]", "Se1": "2 Se at 2.38 and 2.39 Å (103° apart) and 1 K at 3.53 Å", "Se2": "1 Se at 2.37 Å and 5 K at 3.29 to 3.60 Å", "Se3 and Se5": "2 Se at 2.34 to 2.39 Å (106 to 107° apart) and 4 K at 3.36 to 3.93 Å", "Se4": "1 Se at 2.34 Å and 6 K at 3.41 to 3.63 Å"}, "shortest_distances_of_other_pairs_Å": {"K–K": 3.98}, "lowest_mixture_of_other_formulas": [{"formula": "K2Se3", "space_group": "Cmc2_1", "share_of_atoms": 0.714, "formation_energy_eV_per_atom": -0.957, "structure_is_from": "the Materials Project"}, {"formula": "Se", "share_of_atoms": 0.286}], "energy_above_that_mixture_meV_per_atom": -5}, "notes_on_the_results": {"notes": ["The crystal lies 8 meV per atom above another structure of this formula, one from Alexandria in space group C2/m. That structure has a formation energy of −0.697 eV per atom and 28.2 Å³ per atom, and is listed with 7 atoms in its primitive cell. On its own mesh of k-points, that structure's gap is 0.9 eV in r²SCAN+rVV10 (a full calculation, which looks between those k-points, may find it up to 1 eV narrower, or closed).", "No moments survive from a start with parallel spins.", "The band gap is indirect, from the zone-boundary point k = (0, 0.5, 0.5) to a point near k = (0, 0.26, 0). At their nearest, the two edges' k-points lie 0.28 Å⁻¹ apart. The least direct gap lies at a point near k = (0, 0.29, 0). Here k is in the reciprocal axes of the conventional cell.", "At its size, the gap in r²SCAN+rVV10 is typically 20 to 40% too narrow, by our tests, and can be under half the real one."]}, "run_times": {"relaxation_and_ground_state": ["r²SCAN+rVV10 single point, 2 runs (28 atoms): 86 s (60 k-points) and 2.7 min (12 k-points, spin-polarised) on 4 vCPUs (Intel Xeon).", "r²SCAN+rVV10 relaxation (28 atoms, 12 k-points, 7 steps): 2.8 min on 4 vCPUs (Intel Xeon Platinum 8488C).", "r²SCAN+rVV10 single point with band energies, 2 runs (28 atoms, 12 k-points): 2.1 min (bands at 33 k-points) and 2.5 min (bands at 29 k-points) on 4 vCPUs (Intel Xeon 6975P-C).", "Together these used 46 vCPU-minutes."]}}